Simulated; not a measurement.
{"film": "amorphous In–Ga–Zn oxide (In:Ga:Zn = 1:1:4)", "defect": "one H in an oxygen vacancy", "series": "Single H atoms in oxygen vacancies in amorphous In–Ga–Zn oxide (In:Ga:Zn = 1:1:4), from site to site", "method": "Plane-wave PAW DFT in our DFT code, at the one k-point (¼, ¼, ¼) and at the film's own fixed lattice. r²SCAN found the structures, with the middle of a smooth cutoff at 330 eV in the searches and then at 540 eV. HSE06, DD-PBE0 and HISS are single points at those structures, at 510 eV. DD-PBE0 has 1/ε∞ = 0.272 of exact exchange, by the film's calculated ε∞, and HISS is a double range-separated hybrid. An even number of electrons was relaxed without spin, and then tested for a lower magnetic state in r²SCAN, but in the hybrids only at saddles with a narrow gap. \"HSE06, relaxed\" is no single point, but has each structure converged again in HSE06. At each charge DFT relaxed starting structures about the site, and for a full shell that stayed there a learned potential proposed more. The lowest form at the site was taken, which needn't be the lowest in the cell. Where hops were searched, it then settled, step by step, into any lower minimum that it reaches with its electrons kept, either over less than 0.2 eV or, if that minimum is no hop away, by a way no higher than its lowest hop. Values are for the settled form unless they say otherwise. Only forms with the H on metal were searched, and a hydroxyl beside trapped electrons may lie lower. Further electrons count as the defect's if a metal within 4.2 Å of the H has a good share of them, so their trap may be a new bond beside it. Some starts at −1 moved metals or an O by 1 to 3 Å to make room for one, and how fast such a form arises is unknown. The learned potential followed up only the first round of those starts, and only where that gave a new or lower form. A formation energy has the Fermi level at the conduction edge, counts O from ½O₂ and H from ½H₂ at rest, and has Kumagai and Oba's correction for a charge's images. A level (q/q′) is the Fermi level at which those charges tie. Levels are counted from the same method's conduction edge in the perfect cell, with its atoms at rest, so a negative one is in the gap and a positive one in the band. That edge is at Γ, from a 2×2×2 mesh. Electrons that spread over more than a quarter of the atoms are the band's, and give no value. Atoms' shares and charges, lengths and harmonic wavenumbers are r²SCAN's. A free energy adds the ideal gas and three modes for each atom that comes or goes, and no other change in the film's vibrations or edges. To see whether the glass itself had relaxed, each full shell's form was undone, with any missing O put back in the best of up to 25 holes. A form one hop away wasn't, and may include such a gain. It's the end of one of the lowest few hops, and others may end lower. In, Ga and Zn count as bonded to O within 2.65, 2.35 and 2.5 Å, and to H within 2.45, 2.2 and 2.25. A bond to O is broken or made if it passes that by 0.15 Å on both sides. Coordinates are in Å from the O, the vacant site, the H or the middle of two H.", "film's_making": "The film is modelled by 6 cubic, periodic and stoichiometric cells of 156 atoms, with no surface and no hydrogen of their own. A learned potential cooled each from a melt, at 10 K/ps from 1,900 to 700 K, at no pressure. 2 more of this film's cells were dropped for beginning to crystallise. r²SCAN relaxed the cells to zero pressure, though a cube keeps a shear stress of about 1 GPa, and aged them: it put a vacancy (neutral, and +2) or a proton at each O, or a hydride beside each metal atom, relaxed, undid that and relaxed again, and kept any form that was over 0.04 eV lower with no O–O or metal–metal bond. A wider search can still find lower ones. A sputtered or ALD film isn't made so, and its structure may differ.", "known_errors": "At 34 sites r²SCAN's search was repeated with twice the effort and another seed. Of their 60 forms, 49 kept their energy within 0.05 eV. Seven came out lower, by up to 0.4 eV (about 30% of r²SCAN's gap), and four higher, by up to 0.75. Forms in five compositions were relaxed again in cells eight times as large, in r²SCAN at the lower cutoff and with no new search. Some bare vacancies then gave their electrons to the band, and fell by 0.4 to 1.5 eV (30% of r²SCAN's gap or more), so the small cell can hold forms that a film wouldn't. They were all three neutral ones whose filled level lay within 0.3 eV of the conduction edge, three of 13 from there to 0.7, and seven of nine at +1 within 0.6, but none of 13 deeper forms. With electrons kept at the defect, 39 levels moved by 0.05 eV (root mean square; 4% of that gap), and 81 formation energies by 0.06, but 20 others, in which more than five atoms move over 0.5 Å, by 0.18 (15%). At the same structures, 16 r²SCAN levels differed in VASP by 0.04 eV, and 40 formation energies by 0.07 (root mean squares; 3 and 5% of the gap). From each method's conduction edge, 29 levels lay on average 0.57 eV higher in r²SCAN than in the RPA with G₀W₀'s edge, and 0.40 higher in HSE06 (19 and 14% of G₀W₀'s gap). DD-PBE0's and HISS's differed from the RPA's by 2 and 5% of it (root mean squares), though their gaps are 17% wider. Those tests were made before starts that rearrange the film were added at −1. With about twice the starts, that form's energy then stayed within 0.05 eV at 11 of 16 sites, fell at two, by up to 0.7 eV (about half of r²SCAN's gap), and rose at three, by up to 0.5. In cells eight times as large, 20 forms with two electrons trapped beside one H were relaxed again too. Five of the nine whose filled level lay over r²SCAN's conduction edge or within 0.3 eV of it gave them to the band, but none of 11 deeper ones. With their electrons kept, their levels moved by 0.05 eV (root mean square; 3% of r²SCAN's gap). ", "lab_check": "We found no measured thermodynamic level or formation energy of this defect in an amorphous film, so those and their trends with composition are unchecked. In crystalline ZnO, r²SCAN makes H on an O site a shallow donor, as is observed. Five of hydrogen's harmonic wavenumbers in crystalline ZnO and In₂O₃ were 5.3% from measured ones in r²SCAN (root mean square, with the stretches' anharmonicity taken out), which just misses our bar of 5%. This defect's two were 8% low and 5% high. HSE06's gap of amorphous InGaZnO₄ is 21% under measured ones, and DD-PBE0's and HISS's are 8 to 9% over.", "cell": {"atoms": "In12 Ga12 Zn48 O84", "side_Å": 12.51, "film's_density_g/cm³": 5.7}, "site": "cell 6, site 94 (Ga2Zn2), an O that was chosen at random, apart from its cell's others", "that_O_in_the_perfect_film": {"its_metals_(and_how_many_O_each_has)": "Ga at 1.84 Å (4 O), Ga at 1.88 Å (5 O), Zn at 2.02 Å (5 O), Zn at 2.25 Å (5 O)", "Bader_charge_e": -1.31, "electron's_potential_energy_over_the_mean_at_O_eV": -0.1, "atoms_within_3.5_Å_xyz": "O 0.00 0.00 0.00; Ga -0.34 0.96 -1.53; Ga 1.70 -0.68 0.40; Zn -0.13 1.10 1.69; Zn -1.06 -1.90 0.56; O 1.79 1.33 1.16; O 0.87 -2.48 0.28; O -1.85 -0.65 1.90; O -2.17 1.13 -1.53; O 0.33 -0.09 -2.88; O -1.78 -1.92 -1.29; O -1.41 2.42 1.18; O 2.95 -0.49 -0.99; O 0.70 2.48 -1.90; Zn 1.73 2.77 -0.21; O 2.37 -1.21 2.11; Zn -0.68 -1.79 -2.90; Zn -3.21 -0.58 -1.19"}, "cell's_gap_eV": {"r²SCAN": 1.17, "HSE06": 2.35, "DD-PBE0": 3.26, "HISS": 3.24, "HSE06, relaxed": 2.42}, "calculated_static_permittivity_in_the_correction": 12.2, "charges": [{"charge": "+1", "starting_structures": "28", "hydrogen_is": "H on metal", "hydrogen": [{"nearest_O_Å": 2.346, "its_metals": "Ga at 1.61 Å (3 O), Ga at 1.89 Å (4 O)", "Bader_charge_e": -0.45}], "from_the_chosen_site_Å": 0.26, "film's_change": {"furthest_move": "Zn by 0.79 Å", "move_over_0.5_Å": "1 Zn and 1 O", "bonds_broken": "1 In–O", "bonds_made": "1 Zn–O"}, "atoms_within_3.5_Å_xyz": "H 0.00 0.00 0.00; Ga -0.44 0.85 -1.30; Ga 1.58 -0.79 0.67; O 1.61 1.09 1.31; O 0.65 -2.47 0.51; Zn -1.30 -2.20 0.82; O 0.21 -0.21 -2.67; O -2.27 0.98 -1.32; Zn 0.03 1.57 2.33; O -1.99 -0.82 2.01; O 2.80 -0.61 -0.75; O -1.88 -2.03 -1.06; O 0.57 2.37 -1.71; O -1.47 2.23 1.31; Zn 1.61 2.68 -0.07; Zn -0.80 -1.90 -2.70; Zn 2.17 -0.37 -2.71", "H's_wavenumbers_cm⁻¹": [1719, 843, 750], "formation_energy_eV": {"r²SCAN": 2.87, "HSE06": 2.96, "DD-PBE0": 3.38, "HISS": 3.59, "HSE06, relaxed": 2.99}, "of_which_the_images'_correction_in_r²SCAN_eV": 0.1, "a_lower_form_one_hop_away": {"hop": "H moves among the metals", "barrier_in_r²SCAN_eV": 1.18, "formation_energy_eV": {"r²SCAN": 2.78, "HSE06": 2.87, "DD-PBE0": 3.28, "HISS": 3.48, "HSE06, relaxed": 2.89}}, "to_add_for_a_free_energy_eV": {"for its H, against 0.05 bar of H₂": {"100 °C": 0.32}, "note": "Those two gases can't be in equilibrium together. In H₂, water sets a far lower potential for O, which wasn't calculated."}}, {"charge": "0", "starting_structures": "8, of which 4 gave electrons to the conduction band", "hydrogen_is": "H on metal", "hydrogen": [{"nearest_O_Å": 2.377, "its_metals": "Ga at 1.68 Å (4 O), Zn at 1.71 Å (4 O), Zn at 2.20 Å (4 O)", "Bader_charge_e": -0.45}], "trapped_electrons": {"of_the_highest_filled_level": "Ga with 3 O has 25% (and gains 0.49 e), Zn with 3 O has 15% (and gains 0.19 e)", "closest_of_those_metals": "Ga–Zn at 2.64 Å, against 3.32 in the perfect film"}, "from_the_chosen_site_Å": 0.41, "film's_change": {"furthest_move": "O by 0.79 Å", "move_over_0.5_Å": "1 O and 1 Ga", "bonds_broken": "1 Zn–O"}, "trapped_electrons'_Kohn–Sham_level_eV": {"r²SCAN": -0.14, "HSE06": -0.76, "DD-PBE0": -1.59, "HISS": -1.35, "HSE06, relaxed": -0.78}, "formation_energy_eV": {"r²SCAN": 4.6, "HSE06": 4.54, "DD-PBE0": 4.59, "HISS": 4.92, "HSE06, relaxed": 4.53}}, {"charge": "−1", "starting_structures": "65, of which 39 gave electrons to the conduction band and 4 trapped their charge elsewhere in the film", "hydrogen_is": "H on metal", "hydrogen": [{"nearest_O_Å": 2.317, "its_metals": "Zn at 1.63 Å (3 O), Ga at 1.74 Å (4 O)", "Bader_charge_e": -0.46}], "trapped_electrons": {"of_the_highest_filled_level": "Ga with 3 O has 20% (and gains 0.79 e), Zn with 3 O has 19% (and gains 0.40 e)", "closest_of_those_metals": "Ga–Zn at 2.41 Å, against 3.05 in the perfect film"}, "from_the_chosen_site_Å": 0.35, "film's_change": {"furthest_move": "O by 1.69 Å", "move_over_0.5_Å": "2 O, 2 Zn, 2 Ga and 1 In", "bonds_broken": "1 In–O, 1 Ga–O and 3 Zn–O", "bonds_made": "1 Ga–O and 2 Zn–O"}, "atoms_within_3.5_Å_xyz": "H 0.00 0.00 0.00; Zn -0.91 1.18 0.65; Ga 1.60 -0.37 0.55; Zn -1.20 -1.82 0.62; O 0.75 -2.16 0.36; O 1.57 1.40 1.30; Ga -0.05 1.86 -1.77; O -1.94 -0.26 1.74; O -1.86 -1.56 -1.21; O -1.97 1.52 -1.15; O 0.35 0.30 -2.75; O 2.86 -0.18 -0.87; Zn -0.71 -1.33 -2.77; Zn 1.44 2.85 -0.15; O 2.34 -1.05 2.22; Zn -3.20 -0.13 -1.18; O -1.59 2.77 1.40", "H's_wavenumbers_cm⁻¹": [1654, 1133, 732], "trapped_electrons'_Kohn–Sham_level_eV": {"r²SCAN": -0.4, "HSE06": -1.15, "DD-PBE0": -2.0, "HISS": -1.76, "HSE06, relaxed": -1.14}, "formation_energy_eV": {"r²SCAN": 4.88, "HSE06": 4.42, "DD-PBE0": 4.04, "HISS": 4.22, "HSE06, relaxed": 4.38}, "of_which_the_images'_correction_in_r²SCAN_eV": 0.1, "to_add_for_a_free_energy_eV": {"note": "Those two gases can't be in equilibrium together. In H₂, water sets a far lower potential for O, which wasn't calculated."}}], "level_(+1/−1)_from_the_conduction_edge_eV": {"r²SCAN": 1.0, "HSE06": 0.73, "DD-PBE0": 0.33, "HISS": 0.31, "HSE06, relaxed": 0.7}, "that_level_with_the_lower_forms_one_hop_away_eV": {"r²SCAN": 1.05, "HSE06": 0.78, "DD-PBE0": 0.38, "HISS": 0.37, "HSE06, relaxed": 0.75}, "stable_charge_at_the_conduction_edge,_before_any_hop": {"r²SCAN": "+1", "HSE06": "+1", "DD-PBE0": "+1", "HISS": "+1", "HSE06, relaxed": "+1"}, "those_methods_agree_on_it": true, "formation_energy_of_this_site's_vacancy_with_no_H,_before_any_settling_elsewhere,_by_charge_eV": {"+2": {"r²SCAN": 3.53, "HSE06": 3.76, "DD-PBE0": 4.57, "HISS": 4.69, "HSE06, relaxed": 3.82}, "0": {"r²SCAN": 3.68, "HSE06": 3.5, "DD-PBE0": 3.57, "HISS": 4.02, "HSE06, relaxed": 3.5}}, "energy_of_filling_it_from_H₂,_for_each_H,_with_electrons_at_the_conduction_edge_eV": {"from charge 0 to +1": {"r²SCAN": -0.81, "HSE06": -0.54, "DD-PBE0": -0.19, "HISS": -0.43, "HSE06, relaxed": -0.52}, "from charge +2 to +1": {"r²SCAN": -0.65, "HSE06": -0.8, "DD-PBE0": -1.2, "HISS": -1.1, "HSE06, relaxed": -0.83}}, "notes": ["At charge +1, the film doesn't go back once the defect is undone, but in r²SCAN stays 0.08 eV over where it began.", "At charge 0, in r²SCAN, the highest filled level lies over the conduction edge or within 0.6 eV of it, so in a larger cell the band may take its electrons."], "note_on_the_runs": "A run of rough relaxations has up to four, with the time of all and the steps of the longest.", "run_times": ["rough r²SCAN relaxations of a search, in our DFT code, 19 runs (156 atoms): 45 to 765 s each on 8 vCPUs (AMD EPYC, Intel Xeon).", "relaxations with a learned potential, and not DFT, 2 runs (156 atoms): 6 to 7 s each on one shared H100.", "rough r²SCAN relaxations of a search, in our DFT code, 30 runs (156 atoms): 109 to 1,853 s each on 4 vCPUs (AMD EPYC, Intel Xeon).", "r²SCAN relaxation and single point, in our DFT code, 4 runs (156 atoms): 184 to 1,567 s each on 8 vCPUs (AMD EPYC, Intel Xeon).", "single points in HSE06, DD-PBE0, HISS, with the search for lower states, in our DFT code, 2 runs (156 atoms): 38 to 43 s each on one H200.", "HSE06 relaxation and single point, in our DFT code, 2 runs (156 atoms): 22 to 23 s each on one H200.", "r²SCAN force constants by finite differences, in our DFT code, 3 runs (156 atoms): 242 to 567 s each on 8 vCPUs (AMD EPYC, Intel Xeon).", "single points in HSE06, DD-PBE0, HISS, with the search for lower states, in our DFT code, 2 runs (156 atoms): 47 to 143 s each on one H100.", "HSE06 relaxation and single point, in our DFT code, 2 runs (156 atoms): 29 to 67 s each on one H100.", "the molecule O₂ in each method, in our DFT code (2 atoms): 50 s on one H200.", "the molecule H₂ in each method, in our DFT code (2 atoms): 51 s on one H200.", "r²SCAN relaxation and single point, in our DFT code (156 atoms): 14 s on one H200.", "single points in r²SCAN, HSE06, DD-PBE0, HISS, with the search for lower states, in our DFT code (156 atoms): 92 s on one H200.", "single points in HSE06, with the search for lower states, in our DFT code (156 atoms): 33 s on one H200."]}